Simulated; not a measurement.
{"formula": "TbPO4", "space_group": "I4_1/amd", "property": "how the gap and the moments change with volume and pressure", "method": {"name": "a calculation under pressure, starting from the crystal as relaxed in r²SCAN", "program": "our DFT code", "run_in": "r²SCAN", "as_run": ["Our DFT code calculated the response to pressure, in r²SCAN."], "in_general": "The crystal is held at 2% less and more volume, or 1% if its gap is narrow, with its shape and atoms relaxed, in the ground state's own method and magnetic order. The gap is that method's own, and not a hybrid's. No slope counts where the two sides differ widely, as when another band edge or spin state takes over. Our DFT code or VASP gives each cell's forces, stress, moments and levels. Our DFT code relaxes the atoms, and our own scripts do so for VASP, whose stress they correct for its cutoff. They also choose the cells and take differences.", "caveats": ["Our PAW files hold the 4f electrons of Tb in the core, as those of a trivalent ion, so its 4f moments and levels are left out unless a method treats that shell by name."]}, "structure": {"origin_choice": 2, "cell": {"a": 6.926, "c": 6.043}, "sites": [["Tb", "4a", 0, 0.75, 0.125], ["P", "4b", 0, 0.25, 0.375], ["O", "16h", 0, 0.0758, 0.2163]], "relaxed_in": "r²SCAN", "starting_structure": "a measured one from the Crystallography Open Database"}, "values": {"gap's_slope_with_the_logarithm_of_the_volume_in_eV": -4.65, "gap's_slope_with_pressure_in_meV_per_GPa": 31.1, "least_direct_gap's_slope_with_the_logarithm_of_the_volume_in_eV": -7.73, "growth_of_the_moments_for_1%_more_volume_in_%": null, "bulk_modulus_under_hydrostatic_pressure_in_GPa": 150}, "notes_on_the_results": {"notes": ["Our DFT code calculated the response to pressure, in r²SCAN.", "Under pressure: with 2% less and more volume (steps of 0.02 in ln V), and the shape and atoms relaxed, the pressure changes by +3.17 and −2.81 GPa, which is a bulk modulus of 150 GPa. Each 1% of volume changes a by 0.42% and c by 0.16%.", "The r²SCAN gap changes by +92 meV when squeezed and by −94 meV when stretched, so dE/d ln V is −4.65 eV and dE/dP is 31.1 meV per GPa.", "The least direct gap changes by +154 meV when squeezed and by −155 meV when stretched, so its dE/d ln V is −7.73 eV and its dE/dP is 51.6 meV per GPa."]}, "run_times": {"this_calculation": ["Our DFT code, r²SCAN relaxation in a fixed cell, 5 runs (12 atoms, 256 k-points): from 8 s (1 step) to 27 s (4 steps) on 16 vCPUs (Intel Xeon), summing to 97 s.", "Our DFT code, r²SCAN single point with band energies, 3 runs (12 atoms, 4×4×4 k-mesh, bands at 40 k-points): 6 to 13 s each on 4 vCPUs, summing to 26 s.", "Together these used 28 vCPU-minutes."]}}